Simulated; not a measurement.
{"formula": "YCuSnSeS2", "space_group": "Cmcm", "property": "electric field gradients and quadrupole couplings", "method": {"name": "r²SCAN", "program": "dft", "known_error": "In our tests on 74 crystals, 83 quadrupole couplings of various elements lay typically 10% from the measured ones, and within 25% four times in five, though small ones can be far off."}, "notes": ["The gradients are for atoms at rest. Vzz is the tensor's principal value of largest size. A coupling is the size of eQVzz/h, for the isotope's tabulated quadrupole moment Q (Stone, IAEA, INDC(NDS)-0833, 2021).", "Spin–orbit coupling is left out, which can move the gradients at and beside Sn. In our tests it moved some heavy elements' by next to nothing, and Bi's in Bi₂Se₃ by over half.", "The remaining notes are on the crystal's structure and ground state.", "r²SCAN puts Cu's and Ag's filled d levels too high, so such a compound's gap is typically 0.6 to 1.1 eV too narrow, and can close."], "caution": "Some of these results are doubtful; see the notes after them.", "values": {"sites": {"Y": {"Vzz_1e21_V_per_m2": -1.82, "asymmetry": 0.93}, "Cu": {"Vzz_1e21_V_per_m2": 2.75, "asymmetry": 0.7, "Vzz_axis": "along a", "isotope": "63Cu", "quadrupole_coupling_size_MHz": 14.7, "highest_NQR_line_MHz": 7.9}, "Sn": {"Vzz_1e21_V_per_m2": 4.67, "asymmetry": 0.38}, "Se": {"Vzz_1e21_V_per_m2": -12.4, "asymmetry": 0.16}, "S": {"Vzz_1e21_V_per_m2": 2.4, "asymmetry": 0.22, "isotope": "33S", "quadrupole_coupling_size_MHz": 4.03, "highest_NQR_line_MHz": 2.03}}}, "structure": {"cell": {"a": 3.921, "b": 13.015, "c": 10.552}, "sites": [["Y", "4a", 0, 0, 0], ["Cu", "4c", 0, 0.469, 0.25], ["Sn", "4c", 0, 0.7706, 0.25], ["Se", "4c", 0, 0.0882, 0.25], ["S", "8f", 0, 0.3652, 0.0737]], "relaxed_in": "r²SCAN", "starting_structure": "a calculated one from the Open Quantum Materials Database"}, "ground_state": {"method": "r²SCAN", "program": "dft", "energy_above_hull_meV_per_atom": 81, "magnetic_order": "none"}, "notes_on_the_results": {"notes": ["By Löwdin's projections, Cu's d orbitals hold 9.76 electrons, and dxy + dx²−y² − (dxz + dyz)/2 − dz² is −0.01, with z along the axis of Vzz. These counts move charge from anions to cations, so they compare only between sites with like neighbours, and to about 0.03 electron. A positive imbalance makes Vzz more positive, but uneven p orbitals, which aren't counted, often outweigh it.", "Where the asymmetry is near 1, Vzz's sign and axis say little."]}, "run_times": {"this_property": ["r²SCAN single point with electric field gradients (12 atoms, 180 k-points): 21 s on 4 vCPUs (AMD EPYC).", "r²SCAN single point (12 atoms, 180 k-points): 35 s on 4 vCPUs (AMD EPYC).", "Together these used 3.7 vCPU-minutes."]}}